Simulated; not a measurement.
{"film": "amorphous InGaZnO₄", "defect": "one H in an oxygen vacancy", "series": "Single H atoms in oxygen vacancies in amorphous InGaZnO₄, from site to site", "method": "Plane-wave PAW DFT in our DFT code, at the one k-point (¼, ¼, ¼) and at the film's own fixed lattice. r²SCAN found the structures, with the middle of a smooth cutoff at 330 eV in the searches and then at 540 eV. HSE06, DD-PBE0 and HISS are single points at those structures, at 510 eV. DD-PBE0 has 1/ε∞ = 0.276 of exact exchange, by the film's calculated ε∞, and HISS is a double range-separated hybrid. An even number of electrons was relaxed without spin, and then tested for a lower magnetic state in r²SCAN, but in the hybrids only at saddles with a narrow gap. \"HSE06, relaxed\" is no single point, but has each structure converged again in HSE06. At each charge DFT relaxed starting structures about the site, and for a full shell that stayed there a learned potential proposed more. The lowest form at the site was taken, which needn't be the lowest in the cell. Where hops were searched, it then settled, step by step, into any lower minimum that it reaches with its electrons kept, either over less than 0.2 eV or, if that minimum is no hop away, by a way no higher than its lowest hop. Values are for the settled form unless they say otherwise. Only forms with the H on metal were searched, and a hydroxyl beside trapped electrons may lie lower. Further electrons count as the defect's if a metal within 4.2 Å of the H has a good share of them, so their trap may be a new bond beside it. Some starts at −1 moved metals or an O by 1 to 3 Å to make room for one, and how fast such a form arises is unknown. The learned potential followed up only the first round of those starts, and only where that gave a new or lower form. A formation energy has the Fermi level at the conduction edge, counts O from ½O₂ and H from ½H₂ at rest, and has Kumagai and Oba's correction for a charge's images. A level (q/q′) is the Fermi level at which those charges tie. Levels are counted from the same method's conduction edge in the perfect cell, with its atoms at rest, so a negative one is in the gap and a positive one in the band. That edge is at Γ, from a 2×2×2 mesh. Electrons that spread over more than a quarter of the atoms are the band's, and give no value. Atoms' shares and charges, lengths and harmonic wavenumbers are r²SCAN's. A free energy adds the ideal gas and three modes for each atom that comes or goes, and no other change in the film's vibrations or edges. To see whether the glass itself had relaxed, each full shell's form was undone, with any missing O put back in the best of up to 25 holes. A form one hop away wasn't, and may include such a gain. It's the end of one of the lowest few hops, and others may end lower. In, Ga and Zn count as bonded to O within 2.65, 2.35 and 2.5 Å, and to H within 2.45, 2.2 and 2.25. A bond to O is broken or made if it passes that by 0.15 Å on both sides. Coordinates are in Å from the O, the vacant site, the H or the middle of two H.", "film's_making": "The film is modelled by 8 cubic, periodic and stoichiometric cells of 168 atoms, with no surface and no hydrogen of their own. A learned potential cooled each from a melt, at 10 K/ps from 1,900 to 700 K, at no pressure. r²SCAN relaxed the cells to zero pressure, though a cube keeps a shear stress of about 1 GPa, and aged them: it put a vacancy (neutral, and +2) or a proton at each O, or a hydride beside each metal atom, relaxed, undid that and relaxed again, and kept any form that was over 0.04 eV lower with no O–O or metal–metal bond. A wider search can still find lower ones. A sputtered or ALD film isn't made so, and its structure may differ.", "known_errors": "At 34 sites r²SCAN's search was repeated with twice the effort and another seed. Of their 60 forms, 49 kept their energy within 0.05 eV. Seven came out lower, by up to 0.4 eV (about 30% of r²SCAN's gap), and four higher, by up to 0.75. Forms in five compositions were relaxed again in cells eight times as large, in r²SCAN at the lower cutoff and with no new search. Some bare vacancies then gave their electrons to the band, and fell by 0.4 to 1.5 eV (30% of r²SCAN's gap or more), so the small cell can hold forms that a film wouldn't. They were all three neutral ones whose filled level lay within 0.3 eV of the conduction edge, three of 13 from there to 0.7, and seven of nine at +1 within 0.6, but none of 13 deeper forms. With electrons kept at the defect, 39 levels moved by 0.05 eV (root mean square; 4% of that gap), and 81 formation energies by 0.06, but 20 others, in which more than five atoms move over 0.5 Å, by 0.18 (15%). At the same structures, 16 r²SCAN levels differed in VASP by 0.04 eV, and 40 formation energies by 0.07 (root mean squares; 3 and 5% of the gap). From each method's conduction edge, 29 levels lay on average 0.57 eV higher in r²SCAN than in the RPA with G₀W₀'s edge, and 0.40 higher in HSE06 (19 and 14% of G₀W₀'s gap). DD-PBE0's and HISS's differed from the RPA's by 2 and 5% of it (root mean squares), though their gaps are 17% wider. Those tests were made before starts that rearrange the film were added at −1. With about twice the starts, that form's energy then stayed within 0.05 eV at 11 of 16 sites, fell at two, by up to 0.7 eV (about half of r²SCAN's gap), and rose at three, by up to 0.5. In cells eight times as large, 20 forms with two electrons trapped beside one H were relaxed again too. Five of the nine whose filled level lay over r²SCAN's conduction edge or within 0.3 eV of it gave them to the band, but none of 11 deeper ones. With their electrons kept, their levels moved by 0.05 eV (root mean square; 3% of r²SCAN's gap). ", "lab_check": "We found no measured thermodynamic level or formation energy of this defect in an amorphous film, so those and their trends with composition are unchecked. In crystalline ZnO, r²SCAN makes H on an O site a shallow donor, as is observed. Five of hydrogen's harmonic wavenumbers in crystalline ZnO and In₂O₃ were 5.3% from measured ones in r²SCAN (root mean square, with the stretches' anharmonicity taken out), which just misses our bar of 5%. This defect's two were 8% low and 5% high. HSE06's gap of amorphous InGaZnO₄ is 21% under measured ones, and DD-PBE0's and HISS's are 8 to 9% over.", "cell": {"atoms": "In24 Ga24 Zn24 O96", "side_Å": 12.92, "film's_density_g/cm³": 5.84}, "site": "cell 8, site 114 (Ga2Zn), an O that was chosen at random, apart from its cell's others", "that_O_in_the_perfect_film": {"its_metals_(and_how_many_O_each_has)": "Ga at 1.83 Å (4 O), Ga at 1.85 Å (4 O), Zn at 1.96 Å (4 O)", "Bader_charge_e": -1.29, "electron's_potential_energy_over_the_mean_at_O_eV": -0.32, "atoms_within_3.5_Å_xyz": "O 0.00 0.00 0.00; Ga 1.71 0.60 0.23; Ga -1.37 0.87 0.89; Zn -0.77 0.32 -1.78; O -2.12 1.69 -0.66; O 1.72 2.36 -0.39; O 2.86 -0.64 -0.51; O -0.82 1.85 2.26; O -2.20 -0.93 -1.96; O -2.84 -0.06 1.35; O 2.23 1.16 1.92; O 0.64 -3.07 0.59; O -0.33 1.80 -2.87"}, "cell's_gap_eV": {"r²SCAN": 1.45, "HSE06": 2.57, "DD-PBE0": 3.51, "HISS": 3.45, "HSE06, relaxed": 2.63}, "calculated_static_permittivity_in_the_correction": 13.1, "charges": [{"charge": "+1", "starting_structures": "28", "hydrogen_is": "H on metal", "hydrogen": [{"nearest_O_Å": 2.747, "its_metals": "Ga at 1.65 Å (3 O), Zn at 1.73 Å (3 O)", "Bader_charge_e": -0.42}], "from_the_chosen_site_Å": 0.22, "film's_change": {"furthest_move": "Ga by 1.29 Å", "move_over_0.5_Å": "2 Ga", "bonds_broken": "1 Ga–O", "bonds_made": "2 Ga–O"}, "atoms_within_3.5_Å_xyz": "H 0.00 0.00 0.00; Ga 1.48 0.62 0.35; Zn -0.96 0.42 -1.37; O 2.65 -0.64 -0.34; O 1.55 2.38 -0.23; O -2.30 1.71 -0.58; O -2.30 -0.89 -1.73; O -0.88 1.97 2.19; O 2.06 1.13 2.04; Ga -2.37 1.56 1.28; O 0.50 -3.01 0.78; O -0.46 1.81 -2.61; O -3.09 -0.05 1.60", "H's_wavenumbers_cm⁻¹": [1632, 974, 631], "formation_energy_eV": {"r²SCAN": 3.07, "HSE06": 3.19, "DD-PBE0": 3.62, "HISS": 3.81, "HSE06, relaxed": 3.22}, "of_which_the_images'_correction_in_r²SCAN_eV": 0.09, "to_add_for_a_free_energy_eV": {"for its O, against 0.2 bar of O₂": {"100 °C": -0.41}, "for its H, against 0.05 bar of H₂": {"100 °C": 0.32}, "note": "Those two gases can't be in equilibrium together. In H₂, water sets a far lower potential for O, which wasn't calculated."}}, {"charge": "0", "starting_structures": "10, of which 5 gave electrons to the conduction band", "hydrogen_is": "H on metal", "hydrogen": [{"nearest_O_Å": 2.481, "its_metals": "Zn at 1.65 Å (3 O), Ga at 1.73 Å (3 O)", "Bader_charge_e": -0.41}], "trapped_electrons": {"of_the_highest_filled_level": "Ga with 3 O has 30% (and gains 0.53 e), Ga with 3 O has 10% (and gains 0.30 e)", "closest_of_those_metals": "Ga–Ga at 2.91 Å, against 3.16 in the perfect film"}, "from_the_chosen_site_Å": 1.13, "film's_change": {"furthest_move": "O by 0.19 Å"}, "trapped_electrons'_Kohn–Sham_level_eV": {"r²SCAN": -0.29, "HSE06": -0.9, "DD-PBE0": -1.79, "HISS": -1.55, "HSE06, relaxed": -0.87}, "formation_energy_eV": {"r²SCAN": 5.16, "HSE06": 5.18, "DD-PBE0": 5.24, "HISS": 5.61, "HSE06, relaxed": 5.18}}, {"charge": "−1", "starting_structures": "62, of which 27 gave electrons to the conduction band and 2 went to another place or bonding", "hydrogen_is": "H on metal", "hydrogen": [{"nearest_O_Å": 2.406, "its_metals": "Zn at 1.58 Å (3 O), Ga at 1.96 Å (3 O)", "Bader_charge_e": -0.44}], "trapped_electrons": {"of_the_highest_filled_level": "Ga with 3 O has 19% (and gains 0.73 e), Ga with 3 O has 13% (and gains 0.54 e), Zn with 3 O has 7% (and gains 0.19 e)", "closest_of_those_metals": "Ga–Ga at 2.49 Å, against 3.16 in the perfect film"}, "from_the_chosen_site_Å": 1.81, "film's_change": {"furthest_move": "Ga by 0.40 Å"}, "atoms_within_3.5_Å_xyz": "H 0.00 0.00 0.00; Zn -1.51 0.42 -0.24; Ga 0.54 0.59 1.79; O 2.00 -0.54 1.22; O -1.22 1.99 -1.36; O -0.60 -1.95 -1.86; O 0.77 2.40 1.19; O 2.26 1.06 -1.33; In 0.86 2.61 -0.90; O -2.96 -0.83 -0.37; Ga 3.18 0.18 -0.01; Ga -1.83 0.75 2.56; O -2.70 1.72 1.01; Ga -2.24 -2.37 -1.13", "H's_wavenumbers_cm⁻¹": [1717, 855, 561], "trapped_electrons'_Kohn–Sham_level_eV": {"r²SCAN": -0.4, "HSE06": -1.09, "DD-PBE0": -1.97, "HISS": -1.72, "HSE06, relaxed": -1.12}, "formation_energy_eV": {"r²SCAN": 5.14, "HSE06": 4.89, "DD-PBE0": 4.55, "HISS": 4.97, "HSE06, relaxed": 4.85}, "of_which_the_images'_correction_in_r²SCAN_eV": 0.11, "to_add_for_a_free_energy_eV": {"for its O, against 0.2 bar of O₂": {"100 °C": -0.41}, "for its H, against 0.05 bar of H₂": {"100 °C": 0.31}, "note": "Those two gases can't be in equilibrium together. In H₂, water sets a far lower potential for O, which wasn't calculated."}}], "level_(+1/−1)_from_the_conduction_edge_eV": {"r²SCAN": 1.04, "HSE06": 0.85, "DD-PBE0": 0.46, "HISS": 0.58, "HSE06, relaxed": 0.81}, "stable_charge_at_the_conduction_edge,_before_any_hop": {"r²SCAN": "+1", "HSE06": "+1", "DD-PBE0": "+1", "HISS": "+1", "HSE06, relaxed": "+1"}, "those_methods_agree_on_it": true, "formation_energy_of_this_site's_vacancy_with_no_H,_before_any_settling_elsewhere,_by_charge_eV": {"+2": {"r²SCAN": 3.78, "HSE06": 3.96, "DD-PBE0": 4.79, "HISS": 4.95, "HSE06, relaxed": 3.98}, "0": {"r²SCAN": 4.03, "HSE06": 3.9, "DD-PBE0": 3.97, "HISS": 4.35, "HSE06, relaxed": 3.9}}, "energy_of_filling_it_from_H₂,_for_each_H,_with_electrons_at_the_conduction_edge_eV": {"from charge 0 to +1": {"r²SCAN": -0.96, "HSE06": -0.71, "DD-PBE0": -0.35, "HISS": -0.54, "HSE06, relaxed": -0.68}, "from charge +2 to +1": {"r²SCAN": -0.71, "HSE06": -0.77, "DD-PBE0": -1.17, "HISS": -1.14, "HSE06, relaxed": -0.76}}, "notes": ["At charge +1, the film doesn't go back once the defect is undone, but in r²SCAN stays 0.43 eV over where it began.", "At charge 0, in r²SCAN, the highest filled level lies over the conduction edge or within 0.6 eV of it, so in a larger cell the band may take its electrons."], "note_on_the_runs": "A run of rough relaxations has up to four, with the time of all and the steps of the longest.", "run_times": ["rough r²SCAN relaxations of a search, in our DFT code, 12 runs (168 atoms): 45 to 331 s each on 8 vCPUs (AMD EPYC, Intel Xeon).", "relaxations with a learned potential, and not DFT, 2 runs (168 atoms): 4 to 7 s each on one shared H100.", "rough r²SCAN relaxations of a search, in our DFT code, 41 runs (168 atoms): 88 to 2,849 s each on 4 vCPUs (AMD EPYC, AMD EPYC 9755, Intel Xeon).", "r²SCAN relaxation and single point, in our DFT code, 4 runs (168 atoms): 268 to 1,123 s each on 8 vCPUs (AMD EPYC 9755, Intel Xeon).", "single points in HSE06, DD-PBE0, HISS, with the search for lower states, in our DFT code, 3 runs (168 atoms): 55 to 133 s each on one H100.", "HSE06 relaxation and single point, in our DFT code, 3 runs (168 atoms): 24 to 62 s each on one H100.", "r²SCAN force constants by finite differences, in our DFT code, 3 runs (168 atoms): 228 to 970 s each on 8 vCPUs (AMD EPYC, AMD EPYC 9755, Intel Xeon).", "the molecule O₂ in each method, in our DFT code (2 atoms): 231 s on 8 vCPUs (AMD EPYC).", "the molecule H₂ in each method, in our DFT code (2 atoms): 114 s on 8 vCPUs (AMD EPYC).", "r²SCAN relaxation and single point, in our DFT code (168 atoms): 18 s on one H100.", "single points in HSE06, DD-PBE0, HISS, with the search for lower states, in our DFT code (168 atoms): 57 s on one H200.", "HSE06 relaxation and single point, in our DFT code (168 atoms): 29 s on one H200.", "single points in r²SCAN, HSE06, DD-PBE0, HISS, with the search for lower states, in our DFT code (168 atoms): 133 s on one H100.", "single points in HSE06, with the search for lower states, in our DFT code (168 atoms): 36 s on one H200."]}